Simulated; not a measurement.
{"formula": "CaMnPH", "space_group": "P4/nmm", "property": "magnetocrystalline anisotropy and orbital moments", "method": {"name": "r²SCAN with spin–orbit coupling, in the projected form, by second variation", "program": "dft", "known_error": "On insulators with first-row d³ or high-spin d⁵ ions in our tests, it missed the measured anisotropy by up to 0.35 meV per magnetic atom. On eight of those in the DFT code, second variation missed by up to 0.13 meV, which was half of that crystal's measured value, and gave the wrong sign for one with a tiny anisotropy. r²SCAN has no unique form for spins that can tilt. On 60 random magnets with small cells, in the DFT code but with older PAW data and coarser k-meshes, the spin–orbit part in its multicollinear form, which we trust less, differed from the projected form's by a median of 21%, and had the other sign for 6. In the projected form, second variation came within 10% of self-consistent runs for 56 of the 58 of those that had both."}, "notes": ["These values belong to the calculated collinear order, which may well not be the real one, and another order would have others.", "In the calculated order, spins are opposed in all of the Mn–Mn pairs at 2.76 Å and in none at 3.91 Å. The real crystal's pattern can be another.", "The anisotropy is for 0 K, and includes the dipolar energy. We haven't tested the orbital moments against measurements.", "The remaining notes are on the crystal's structure and ground state.", "r²SCAN can choose the wrong magnetic order, or give one to a crystal that really has none."], "caution": "Some of these results are doubtful; see the notes after them.", "structure": {"origin_choice": 2, "cell": {"a": 3.91, "c": 8.259}, "sites": [["Ca", "2c", 0.25, 0.25, 0.3529], ["Mn", "2a", 0.75, 0.25, 0], ["P", "2c", 0.25, 0.25, 0.8276], ["H", "2b", 0.75, 0.25, 0.5]], "relaxed_in": "r²SCAN", "starting_structure": "a calculated one, made by putting other elements into a structure from the Materials Project or the Crystallography Open Database and relaxing it with the learned potential PET-OMat"}, "values": {"anisotropy_constant_MJ_per_m3": 0.32, "anisotropy_energy_meV_per_magnetic_atom": 0.13, "easy_axis": "c", "direction_is_clear_of_the_known_error": false, "orbital_moments_μB": {"spins along c": {"Mn": 0.008}, "spins along a": {"Mn": 0.008}}}, "ground_state": {"method": "r²SCAN", "program": "dft", "energy_above_hull_meV_per_atom": 0, "magnetic_order": "antiferromagnetic"}, "notes_on_the_results": {"notes": ["Spin–orbit coupling is added to the collinear state by second variation. In r²SCAN the spin moments within atomic spheres are Mn ±3.58 μB. Without spin–orbit coupling, and on a rough k-mesh, the gap is about 0.6 eV.", "The easy axis comes out as c. Spins at right angles to it, along a, cost 0.128 meV per magnetic atom more, so K = 0.324 MJ/m³. In our tests on insulators semilocal functionals have missed by as much as this K, so which direction is easiest is in some doubt.", "In meV per magnetic atom, the energy along a less that along c is made of +0.058 from spin–orbit coupling in second variation and +0.070 from the dipolar fields between the atoms (without a sample's shape). Half the change in each element's spin–orbit energy is Ca +0.000, Mn +0.052, P +0.005, H +0.000. That splits what two elements cause together equally between them, and would add up to the first part if second order were exact.", "Orbital moments are means over a site's atoms, projected on orthogonalised (Löwdin) atomic orbitals, in second variation, and positive where parallel to the atom's spin.", "The dipolar part is summed over the spin density of the run without spin–orbit coupling. It leaves out each atom's field on itself, taking an atom to be all the points that lie nearest to it. With touching spheres as the atoms, it would be +0.073 meV per magnetic atom, in place of +0.070.", "In its projected form, r²SCAN sees the spin density only along the direction that is being tested, so a tilt of the spins away from that direction has no exchange field.", "The finest k-mesh has 1,024 points, with a smearing of 0.05 eV. The directions are compared by their free energies at that smearing. The PAW data and the cutoff, of 561 eV, are the defaults of the DFT code.", "The remaining notes are on the crystal's structure and ground state.", "Without a U, the gap in r²SCAN of a compound with moments on an open d shell can be several times too narrow."]}, "run_times": {"this_property": ["r²SCAN single point (8 atoms, 128 k-points, spin-polarised): 15 s on 4 vCPUs (Intel Xeon).", "NumPy and SciPy, dipolar sum over the spin density: 5 s on 4 vCPUs (Intel Xeon).", "r²SCAN single point with force-theorem magnetic anisotropy, continued from the converged state, 2 runs (8 atoms, 128 k-points, spin-polarised): 32 s and 92 s (1,024-point k-mesh for the non-self-consistent bands) on 4 vCPUs (Intel Xeon).", "Together these used 9.6 vCPU-minutes."]}}